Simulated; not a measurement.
{"series": "on bare Ag(111): HY dissociates at a bond to H", "what_changes": "the molecule HY", "about": "These values are gathered from the members' own records, and the series may have further members that aren't given here. A pair of members is compared in the methods that have both. The methods disagree on it if two put it in opposite orders, each by more than any stated margin, and it's otherwise too close to tell if one is within that margin. Signs are counted likewise. A percentage is null where the mean size is within the margin. Agreement between methods doesn't show that they're right.", "quantities": [{"quantity": "the barrier from the lowest earlier minimum on the surface to the saddle, in eV", "methods_and_checks": ["Plane-wave PAW DFT on slabs in the DFT code, with no zero-point terms. A learned potential proposed the structures, r²SCAN+rVV10 converged them, and any other method is a single point on those. This sort of step missed our check against measurements. Against 10 barriers from the gas to the dissociation of H₂, CH₄ and NH₃ on elemental metals, derived from experiments, r²SCAN+rVV10 was off by 0.34 eV on average (55% of their mean size), and too low in 9. Of 24 differences over 0.3 eV between those cases, r²SCAN+rVV10 had the right sign in 24, and was off by 0.26 eV (35%) on average. Most of the references are for a rigid face, where ours relaxes. That of H₂ on Ru is on the way in from the gas, where ours is a later saddle. No precursor was checked. RPBE has no dispersion term, so can put a state that dispersion binds, as it does a large adsorbed molecule, far too high. The methods' agreement is therefore also counted without it."], "members": [{"member": "H₂", "r²SCAN+rVV10": 1.1, "rev-vdW-DF2": 1.19, "RPBE": 1.43}, {"member": "H₂O", "r²SCAN+rVV10": 1.65, "rev-vdW-DF2": 1.68, "RPBE": 1.94}, {"member": "NH₃", "r²SCAN+rVV10": 2.19, "rev-vdW-DF2": 2.17, "RPBE": 2.36}, {"member": "N₂H₄", "r²SCAN+rVV10": 1.77, "rev-vdW-DF2": 1.69, "RPBE": 1.79}], "agreement": {"margin": 0.03, "all methods but RPBE": {"on_each_member's_sign": {"agree": 4, "disagree": 0}, "on_each_pair's_order": {"agree": 5, "disagree": 0, "too_close_to_tell": 1}}, "all methods": {"on_each_member's_sign": {"agree": 4, "disagree": 0}, "on_each_pair's_order": {"agree": 5, "disagree": 1}}, "rev-vdW-DF2 against r²SCAN+rVV10": {"on_each_member's_sign": {"agree": 4, "disagree": 0}, "on_each_pair's_order": {"agree": 5, "disagree": 0, "too_close_to_tell": 1}, "mean_difference": 0.005, "mean_absolute_difference_as_percent_of_the_mean_size": 3.3, "mean_absolute_difference_in_changes_between_members_as_percent_of_their_mean_size": 16.5}, "RPBE against r²SCAN+rVV10": {"on_each_member's_sign": {"agree": 4, "disagree": 0}, "on_each_pair's_order": {"agree": 5, "disagree": 1}, "mean_difference": 0.202, "mean_absolute_difference_as_percent_of_the_mean_size": 12.1, "mean_absolute_difference_in_changes_between_members_as_percent_of_their_mean_size": 31.0}}}, {"quantity": "the largest rise on the whole way from the reactants to the products, any desorption included, in eV", "methods_and_checks": ["Plane-wave PAW DFT on slabs in the DFT code, with no zero-point terms. A learned potential proposed the structures, r²SCAN+rVV10 converged them, and any other method is a single point on those. This sort of step missed our check against measurements. Against 10 barriers from the gas to the dissociation of H₂, CH₄ and NH₃ on elemental metals, derived from experiments, r²SCAN+rVV10 was off by 0.34 eV on average (55% of their mean size), and too low in 9. Of 24 differences over 0.3 eV between those cases, r²SCAN+rVV10 had the right sign in 24, and was off by 0.26 eV (35%) on average. Most of the references are for a rigid face, where ours relaxes. That of H₂ on Ru is on the way in from the gas, where ours is a later saddle. No precursor was checked. RPBE has no dispersion term, so can put a state that dispersion binds, as it does a large adsorbed molecule, far too high. The methods' agreement is therefore also counted without it."], "members": [{"member": "H₂", "r²SCAN+rVV10": 1.1, "rev-vdW-DF2": 1.19, "RPBE": 1.48}, {"member": "H₂O", "r²SCAN+rVV10": 1.65, "rev-vdW-DF2": 1.68, "RPBE": 2.0}, {"member": "NH₃", "r²SCAN+rVV10": 2.19, "rev-vdW-DF2": 2.17, "RPBE": 2.36}, {"member": "N₂H₄", "r²SCAN+rVV10": 1.77, "rev-vdW-DF2": 1.69, "RPBE": 1.79}], "agreement": {"margin": 0.03, "all methods but RPBE": {"on_each_member's_sign": {"agree": 4, "disagree": 0}, "on_each_pair's_order": {"agree": 5, "disagree": 0, "too_close_to_tell": 1}}, "all methods": {"on_each_member's_sign": {"agree": 4, "disagree": 0}, "on_each_pair's_order": {"agree": 5, "disagree": 1}}, "rev-vdW-DF2 against r²SCAN+rVV10": {"on_each_member's_sign": {"agree": 4, "disagree": 0}, "on_each_pair's_order": {"agree": 5, "disagree": 0, "too_close_to_tell": 1}, "mean_difference": 0.005, "mean_absolute_difference_as_percent_of_the_mean_size": 3.3, "mean_absolute_difference_in_changes_between_members_as_percent_of_their_mean_size": 16.5}, "RPBE against r²SCAN+rVV10": {"on_each_member's_sign": {"agree": 4, "disagree": 0}, "on_each_pair's_order": {"agree": 5, "disagree": 1}, "mean_difference": 0.23, "mean_absolute_difference_as_percent_of_the_mean_size": 13.7, "mean_absolute_difference_in_changes_between_members_as_percent_of_their_mean_size": 37.2}}}, {"quantity": "the saddle's energy from the gas, in eV", "methods_and_checks": ["Plane-wave PAW DFT on slabs in the DFT code, with no zero-point terms. A learned potential proposed the structures, r²SCAN+rVV10 converged them, and any other method is a single point on those. This sort of step missed our check against measurements. Against 10 barriers from the gas to the dissociation of H₂, CH₄ and NH₃ on elemental metals, derived from experiments, r²SCAN+rVV10 was off by 0.34 eV on average (55% of their mean size), and too low in 9. Of 24 differences over 0.3 eV between those cases, r²SCAN+rVV10 had the right sign in 24, and was off by 0.26 eV (35%) on average. Most of the references are for a rigid face, where ours relaxes. That of H₂ on Ru is on the way in from the gas, where ours is a later saddle. No precursor was checked. RPBE has no dispersion term, so can put a state that dispersion binds, as it does a large adsorbed molecule, far too high. The methods' agreement is therefore also counted without it."], "members": [{"member": "H₂", "r²SCAN+rVV10": 1.06, "rev-vdW-DF2": 1.17, "RPBE": 1.48}, {"member": "H₂O", "r²SCAN+rVV10": 1.3, "rev-vdW-DF2": 1.44, "RPBE": 2.0}, {"member": "NH₃", "r²SCAN+rVV10": 1.6, "rev-vdW-DF2": 1.68, "RPBE": 2.28}, {"member": "N₂H₄", "r²SCAN+rVV10": 1.07, "rev-vdW-DF2": 1.11, "RPBE": 1.76}], "agreement": {"margin": 0.03, "all methods but RPBE": {"on_each_member's_sign": {"agree": 4, "disagree": 0}, "on_each_pair's_order": {"agree": 5, "disagree": 0, "too_close_to_tell": 1}}, "all methods": {"on_each_member's_sign": {"agree": 4, "disagree": 0}, "on_each_pair's_order": {"agree": 5, "disagree": 1}}, "rev-vdW-DF2 against r²SCAN+rVV10": {"on_each_member's_sign": {"agree": 4, "disagree": 0}, "on_each_pair's_order": {"agree": 5, "disagree": 0, "too_close_to_tell": 1}, "mean_difference": 0.0925, "mean_absolute_difference_as_percent_of_the_mean_size": 7.4, "mean_absolute_difference_in_changes_between_members_as_percent_of_their_mean_size": 17.8}, "RPBE against r²SCAN+rVV10": {"on_each_member's_sign": {"agree": 4, "disagree": 0}, "on_each_pair's_order": {"agree": 5, "disagree": 0, "too_close_to_tell": 1}, "mean_difference": 0.622, "mean_absolute_difference_as_percent_of_the_mean_size": 49.5, "mean_absolute_difference_in_changes_between_members_as_percent_of_their_mean_size": 45.9}}}, {"quantity": "the adsorption energy, in eV", "methods_and_checks": ["Plane-wave PAW DFT on slabs in the DFT code, with no zero-point terms. A learned potential proposed the structures, r²SCAN+rVV10 converged them, and any other method is a single point on those. This sort of step missed our check against measurements. Against 10 barriers from the gas to the dissociation of H₂, CH₄ and NH₃ on elemental metals, derived from experiments, r²SCAN+rVV10 was off by 0.34 eV on average (55% of their mean size), and too low in 9. Of 24 differences over 0.3 eV between those cases, r²SCAN+rVV10 had the right sign in 24, and was off by 0.26 eV (35%) on average. Most of the references are for a rigid face, where ours relaxes. That of H₂ on Ru is on the way in from the gas, where ours is a later saddle. No precursor was checked. RPBE has no dispersion term, so can put a state that dispersion binds, as it does a large adsorbed molecule, far too high. The methods' agreement is therefore also counted without it."], "members": [{"member": "H₂", "r²SCAN+rVV10": -0.04, "rev-vdW-DF2": -0.02, "RPBE": 0.04}, {"member": "H₂O", "r²SCAN+rVV10": -0.35, "rev-vdW-DF2": -0.24, "RPBE": 0.05}, {"member": "NH₃", "r²SCAN+rVV10": -0.58, "rev-vdW-DF2": -0.49, "RPBE": -0.08}, {"member": "N₂H₄", "r²SCAN+rVV10": -0.71, "rev-vdW-DF2": -0.58, "RPBE": -0.03}], "agreement": {"margin": 0.03, "all methods but RPBE": {"on_each_member's_sign": {"agree": 3, "disagree": 0, "too_close_to_tell": 1}, "on_each_pair's_order": {"agree": 6, "disagree": 0}}, "all methods": {"on_each_member's_sign": {"agree": 1, "disagree": 2, "too_close_to_tell": 1}, "on_each_pair's_order": {"agree": 4, "disagree": 1, "too_close_to_tell": 1}}, "rev-vdW-DF2 against r²SCAN+rVV10": {"on_each_member's_sign": {"agree": 3, "disagree": 0, "too_close_to_tell": 1}, "on_each_pair's_order": {"agree": 6, "disagree": 0}, "mean_difference": 0.0875, "mean_absolute_difference_as_percent_of_the_mean_size": 20.8, "mean_absolute_difference_in_changes_between_members_as_percent_of_their_mean_size": 15.6}, "RPBE against r²SCAN+rVV10": {"on_each_member's_sign": {"agree": 1, "disagree": 2, "too_close_to_tell": 1}, "on_each_pair's_order": {"agree": 4, "disagree": 1, "too_close_to_tell": 1}, "mean_difference": 0.415, "mean_absolute_difference_as_percent_of_the_mean_size": 98.8, "mean_absolute_difference_in_changes_between_members_as_percent_of_their_mean_size": 84.8}}}, {"quantity": "the reaction energy, in eV", "methods_and_checks": ["Plane-wave PAW DFT on slabs in the DFT code, with no zero-point terms. A learned potential proposed the structures, r²SCAN+rVV10 converged them, and any other method is a single point on those. This sort of step missed our check against measurements. Against 10 barriers from the gas to the dissociation of H₂, CH₄ and NH₃ on elemental metals, derived from experiments, r²SCAN+rVV10 was off by 0.34 eV on average (55% of their mean size), and too low in 9. Of 24 differences over 0.3 eV between those cases, r²SCAN+rVV10 had the right sign in 24, and was off by 0.26 eV (35%) on average. Most of the references are for a rigid face, where ours relaxes. That of H₂ on Ru is on the way in from the gas, where ours is a later saddle. No precursor was checked. RPBE has no dispersion term, so can put a state that dispersion binds, as it does a large adsorbed molecule, far too high. The methods' agreement is therefore also counted without it."], "members": [{"member": "H₂", "r²SCAN+rVV10": 0.18, "rev-vdW-DF2": 0.38, "RPBE": 0.66}, {"member": "H₂O", "r²SCAN+rVV10": 0.35, "rev-vdW-DF2": 0.66, "RPBE": 1.27}, {"member": "NH₃", "r²SCAN+rVV10": 0.66, "rev-vdW-DF2": 0.86, "RPBE": 1.47}, {"member": "N₂H₄", "r²SCAN+rVV10": 0.2, "rev-vdW-DF2": 0.46, "RPBE": 1.4}], "agreement": {"margin": 0.03, "all methods but RPBE": {"on_each_member's_sign": {"agree": 4, "disagree": 0}, "on_each_pair's_order": {"agree": 5, "disagree": 0, "too_close_to_tell": 1}}, "all methods": {"on_each_member's_sign": {"agree": 4, "disagree": 0}, "on_each_pair's_order": {"agree": 4, "disagree": 1, "too_close_to_tell": 1}}, "rev-vdW-DF2 against r²SCAN+rVV10": {"on_each_member's_sign": {"agree": 4, "disagree": 0}, "on_each_pair's_order": {"agree": 5, "disagree": 0, "too_close_to_tell": 1}, "mean_difference": 0.242, "mean_absolute_difference_as_percent_of_the_mean_size": 69.8, "mean_absolute_difference_in_changes_between_members_as_percent_of_their_mean_size": 24.5}, "RPBE against r²SCAN+rVV10": {"on_each_member's_sign": {"agree": 4, "disagree": 0}, "on_each_pair's_order": {"agree": 4, "disagree": 1, "too_close_to_tell": 1}, "mean_difference": 0.853, "mean_absolute_difference_as_percent_of_the_mean_size": 245.3, "mean_absolute_difference_in_changes_between_members_as_percent_of_their_mean_size": 142.8}}}]}